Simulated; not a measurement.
{"formula": "Sc3NiN", "space_group": "Cmcm", "property": "electric field gradients and quadrupole couplings", "method": {"name": "r²SCAN", "program": "our DFT code", "known_error": "In our tests on 74 crystals, none a known magnet or with a U, 83 quadrupole couplings lay typically 10% from the measured ones, but small ones can be far off, and in four salts with nearly degenerate d orbitals Fe's Mössbauer splittings were mostly 1.6 to 3 times too large."}, "notes": ["The gradients are for atoms at rest. Vzz is the tensor's principal value of largest size. A coupling is the size of eQVzz/h, for the isotope's tabulated quadrupole moment Q (Stone, IAEA, INDC(NDS)-0833, 2021). A site's number counts its element's sites in the structure's order.", "The gradient at Ni is less sure than the known error says. In our repeats of gradients over 0.3 × 10²¹ V/m² that passed our other checks, our DFT code's and VASP's sizes differed by over a quarter at 17 of 48 sites of Ni and 12 of 44 of Ir, against 4% of all others.", "The gradients are those of the magnetic state, whose order, uneven filling of the orbitals or slight distortion can give a site a gradient or an asymmetry that the structure's symmetry forbids. Where it makes a site's atoms differ, the largest is given. An NQR line leaves out the hyperfine field of that order, which would split it."], "caution": "Some of these results are doubtful; see the notes after them.", "values": {"sites": {"Sc1": {"Vzz_1e21_V_per_m2": -4.25, "asymmetry": 0.16, "Vzz_axis": "along c", "isotope": "45Sc", "quadrupole_coupling_size_MHz": 22.6, "highest_NQR_line_MHz": 4.83}, "Sc2": {"Vzz_1e21_V_per_m2": 3.45, "asymmetry": 0.33, "Vzz_axis": "at 86° to its shortest bond (to N)", "isotope": "45Sc", "quadrupole_coupling_size_MHz": 18.4, "highest_NQR_line_MHz": 3.89}, "Ni": {"Vzz_1e21_V_per_m2": 1.78, "asymmetry": 0.06, "isotope": "61Ni", "quadrupole_coupling_size_MHz": 6.96, "highest_NQR_line_MHz": 3.48}, "N": {"Vzz_1e21_V_per_m2": -0.42, "asymmetry": 0.4, "isotope": "14N", "quadrupole_coupling_size_MHz": 0.209, "highest_NQR_line_MHz": 0.178}}}, "structure": {"cell": {"a": 3.248, "b": 11.387, "c": 8.542}, "sites": [["Sc", "4c", 0, 0.0632, 0.25], ["Sc", "8f", 0, 0.3719, 0.0608], ["Ni", "4c", 0, 0.745, 0.25], ["N", "4a", 0, 0, 0]], "relaxed_in": "r²SCAN", "starting_structure": "a calculated one from the Alexandria database"}, "ground_state": {"method": "r²SCAN", "program": "our DFT code", "energy_above_hull_meV_per_atom": 90, "magnetic_order": "ferromagnetic", "kind_of_order_is_decided_in_this_method": false}, "notes_on_the_results": {"notes": ["At Ni and N, a coarser mesh of k-points may change the gradient by up to a quarter, or by 0.04 × 10²¹ V/m² where it is small.", "The remaining notes are on the crystal's structure and ground state.", "The magnetic order is undecided, since a rougher run with opposed spins, which are slight within the atomic spheres, ended near or below parallel spins and wasn't followed up. DFT often gives a metal weak moments that the real one lacks, so this one's may not be real."]}, "run_times": {"this_property": ["Our DFT code, r²SCAN single point with electric field gradients, 2 runs (10 atoms, spin-polarised): 43 s (1,176 k-points) and 2.6 min (2,880 k-points) on 16 vCPUs."]}}